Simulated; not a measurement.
{"material": "amorphous SiO₂/largely crystalline HfO₂ with an oxide layer of 50% Mo and 50% Y", "family": "dipole layers between amorphous silica and largely crystalline hafnia", "design": {"dopant": "Y", "codopant": "Mo", "share": 50}, "added_cations_1e14_per_cm2": {"Mo": 3.63, "Y": 3.63}, "method": "Learned potentials made this structure. NEP89 quenched the two films, and PET-MAD relaxed them, and then, with every mass set to 25 u, melted the middle of the stack at 5000 K, held it at 3200 K for 4.5 ps, cooled it to 1400 K in 9 ps and then to 100 K, and relaxed it. r²SCAN at 500 eV (PAW, Γ point, dipole correction) then relaxed it for up to 12 steps, towards 0.12 eV/Å. Atoms tagged 0 stayed where the potentials put them, and those tagged 2 moved as one body. The undoped stacks' and crystalline oxides' values were calculated beforehand in the DFT code, with the same PAW files. A threshold shift is the vacuum step of a blank, which is the same stack with a layer of HfO₂, less this stack's.", "check_against_measurements": "This method missed its check: for six elements, differences between mean shifts were 0.32 V off, where 0.25 was allowed and predicting no change gives 0.44. That supports a large change's direction, and not its size. The other quantities are unchecked. No measured shift was compared for Mo. Measured with Y alone, in other stacks: −0.14 V for 0.1 nm of its oxide, and −0.22 V for 0.7 nm (Zheng et al., IEEE Transactions on Electron Devices, 2022).", "limits": "There is no silicon channel, gate metal or fixed charge, and the layer was put at the interface by hand. The potentials have no explicit long-range electrostatics. PET-MAD's energies favour large dipoles more than r²SCAN's do, so it probably exaggerates differences between layers. The slab's free faces can set its gap. The melt's height is fixed by an assumed volume for each oxide, which the added thickness mostly repeats.", "note": "This is one small glass. Its step scatters from glass to glass by 0.6 to 1.2 V, depending on the layer, so only the mean of many is a prediction. A state's shares are as the DFT code divides it among the atoms, and another division would give other shares.", "zero_of_the_shifts": "The blank only adds HfO₂ to HfO₂, which should shift nothing, yet its vacuum step lies 0.26 ± 0.05 V from that of the stack with no layer, for an unknown cause. So the zero of these shifts is unsure by about that much, and those from the blank were mostly more negative than the measured ones. This layer's mean shift is negative from the blank and positive from the stack with no layer, so the calculation doesn't show which way it moves a threshold.", "threshold_shift_of_all_cells_V": {"mean": -0.226, "standard_error": 0.074, "cells": 128, "mean_from_the_stack_with_no_layer": 0.039}, "r2SCAN": {"vacuum_step_hafnia_less_silica_eV": -0.846, "slab_gap_eV": 2.297, "highest_filled_state_shares": {"O": 0.95, "Si": 0.0, "Hf": 0.05, "Mo": 0.0, "Y": 0.0}, "lowest_empty_state_shares": {"O": 0.36, "Si": 0.0, "Hf": 0.03, "Mo": 0.59, "Y": 0.02}, "threshold_shift_V": 0.049, "largest_force_left_eV_per_angstrom": 0.094, "dopants": {"Mo": {"effective_coordination_number": 4.07, "oxygen_bond_angstrom": 1.803, "share_of_its_oxygens_on_Si": 0.22, "share_of_its_oxygens_on_Hf": 0.33}, "Y": {"effective_coordination_number": 5.08, "oxygen_bond_angstrom": 2.273, "share_of_its_oxygens_on_Si": 0.45, "share_of_its_oxygens_on_Hf": 0.25}}, "Si_O_Si_bridges": 43, "oxygens_on_one_Si": 10, "O_O_bonds": 0}, "structure_from_the_learned_potentials": {"cell_angstrom": [10.5, 10.5, 30.0], "elements": "O Si O O Si O O O Si O O O Si Si O O Si O O Si Si Si O O O O O O O Si Si O O Si O Si Si O Si O O O O O O O Si O O Si O Si O Si O Si O O O Si O O O Si O O Si Si O O O O O O Hf O O Hf O Hf O Hf O O Hf O O O O O O Hf O O Hf Hf O O Hf O Hf O O O O O O Hf Hf Hf O Hf O Hf Hf O Hf O O O O Hf O O O Hf Hf O O Hf O O O Hf O O Hf O O O Hf O O O Mo O Mo O O Y O O O O O Mo O Mo Y Y O O O O O O O O Y O", "tags": "11101001111001111000000001101101110011010000100011111010011010010000101122212222121121212211212111112211211111222112112211221221122212111222122111111111111111111111111111", "positions_angstrom": [[1.084, 7.176, 14.364], [8.892, 0.904, 13.814], [5.92, 6.107, 9.11], [5.727, 4.44, 7.318], [0.292, 8.804, 11.01], [9.86, 3.636, 5.919], [4.069, 10.345, 7.657], [3.55, 9.634, 12.098], [3.494, 0.612, 11.513], [6.856, 3.84, 9.665], [10.403, 8.409, 12.51], [3.89, 1.062, 5.315], [5.192, 7.603, 6.103], [6.1, 0.974, 10.774], [8.893, 7.35, 14.486], [3.106, 6.025, 9.307], [1.5, 6.299, 9.343], [2.062, 2.992, 5.668], [9.553, 6.292, 6.077], [6.739, 4.906, 8.476], [4.602, 10.347, 6.112], [10.162, 10.208, 6.545], [0.714, 2.523, 7.855], [4.682, 3.587, 5.231], [3.867, 2.398, 7.573], [7.41, 7.73, 10.322], [3.255, 0.877, 9.882], [0.279, 1.008, 5.747], [8.875, 2.299, 8.972], [8.399, 8.564, 9.351], [3.622, 2.554, 5.954], [1.196, 7.679, 10.216], [2.041, 0.202, 19.037], [6.054, 8.305, 11.018], [6.201, 0.14, 6.28], [4.479, 6.776, 8.946], [10.184, 7.199, 13.553], [0.413, 1.791, 10.347], [4.22, 1.172, 8.599], [4.9, 1.415, 11.776], [7.399, 4.626, 5.343], [4.439, 8.884, 5.405], [8.222, 4.952, 7.79], [5.248, 6.187, 5.308], [5.698, 1.331, 9.228], [1.017, 6.368, 7.784], [5.783, 4.693, 5.726], [9.318, 7.638, 8.412], [0.817, 5.113, 10.195], [0.886, 5.029, 11.828], [1.209, 10.093, 11.142], [0.812, 1.062, 11.716], [7.916, 10.193, 13.577], [8.778, 4.847, 6.243], [6.262, 9.887, 10.913], [7.301, 9.563, 6.782], [8.658, 9.953, 6.004], [10.108, 5.932, 12.457], [0.596, 3.619, 12.552], [10.303, 7.266, 7.168], [7.469, 1.725, 11.096], [10.142, 0.188, 8.099], [4.367, 7.405, 7.473], [8.083, 2.95, 10.221], [7.586, 9.566, 8.385], [0.325, 8.695, 6.514], [10.347, 1.604, 8.866], [0.586, 2.57, 6.239], [8.931, 3.86, 11.232], [6.732, 8.081, 6.38], [9.441, 9.313, 10.308], [4.654, 7.842, 10.22], [8.894, 9.498, 22.755], [5.394, 6.776, 22.954], [1.895, 8.25, 24.34], [3.704, 10.395, 20.987], [3.636, 1.854, 24.764], [0.141, 0.413, 23.234], [5.388, 4.246, 22.757], [0.141, 5.662, 23.241], [2.382, 8.739, 16.417], [5.396, 8.249, 24.344], [1.794, 5.146, 18.907], [10.415, 3.248, 20.408], [7.142, 0.412, 23.241], [7.747, 3.446, 19.221], [7.14, 1.851, 24.769], [3.595, 5.216, 21.14], [0.144, 9.545, 24.707], [1.892, 6.775, 22.952], [3.717, 0.62, 17.003], [6.296, 3.456, 17.881], [1.891, 1.526, 22.948], [7.348, 8.237, 20.468], [8.888, 2.998, 24.345], [1.844, 9.435, 20.565], [2.204, 7.693, 19.893], [5.451, 5.174, 18.852], [2.616, 4.265, 17.31], [0.975, 2.328, 15.202], [1.889, 2.998, 24.341], [7.148, 9.545, 24.717], [9.327, 0.893, 15.396], [5.202, 2.697, 19.879], [3.644, 7.106, 24.764], [2.267, 4.796, 15.477], [10.313, 8.621, 19.734], [5.382, 4.44, 20.681], [8.75, 9.459, 20.736], [3.887, 1.309, 19.04], [0.141, 1.851, 24.765], [3.642, 5.662, 23.239], [8.893, 6.776, 22.953], [1.771, 4.306, 20.704], [0.628, 1.633, 19.445], [8.891, 1.529, 22.952], [8.862, 4.645, 20.306], [2.445, 2.541, 20.085], [3.646, 9.548, 24.715], [0.146, 7.103, 24.768], [1.243, 2.734, 17.696], [5.627, 9.413, 20.426], [5.4, 9.496, 22.759], [5.392, 1.525, 22.955], [7.151, 5.347, 21.161], [8.895, 8.249, 24.342], [7.141, 5.661, 23.242], [0.194, 5.72, 21.018], [2.347, 5.522, 12.342], [3.641, 0.412, 23.238], [7.132, 4.294, 24.718], [1.898, 9.497, 22.754], [7.23, 0.233, 21.112], [5.388, 3.0, 24.343], [5.109, 8.013, 19.081], [3.568, 6.291, 17.088], [0.561, 6.852, 19.045], [8.883, 4.248, 22.76], [7.146, 7.102, 24.769], [1.889, 4.247, 22.758], [5.473, 6.782, 17.66], [0.134, 4.294, 24.714], [3.637, 4.297, 24.715], [6.342, 1.88, 16.504], [10.246, 2.112, 16.493], [0.706, 6.731, 17.009], [4.884, 1.096, 15.78], [5.379, 10.109, 14.995], [9.517, 4.752, 14.629], [8.706, 5.946, 16.435], [6.88, 7.559, 16.429], [9.888, 1.039, 17.987], [5.482, 0.203, 18.989], [3.688, 7.251, 14.609], [0.157, 0.311, 21.049], [2.321, 7.17, 15.841], [5.786, 7.782, 12.523], [8.767, 4.151, 13.149], [3.485, 7.547, 12.497], [6.905, 8.51, 14.412], [2.303, 1.538, 12.251], [7.317, 5.008, 13.152], [4.094, 2.177, 14.615], [10.212, 0.924, 12.853], [9.251, 3.498, 16.712], [6.776, 4.975, 16.756], [9.214, 5.883, 18.748], [4.165, 3.072, 17.582], [2.351, 3.401, 13.863], [8.28, 2.438, 13.631]]}, "structure_after_r2SCAN": {"cell_angstrom": [10.5, 10.5, 30.0], "elements": "O Si O O Si O O O Si O O O Si Si O O Si O O Si Si Si O O O O O O O Si Si O O Si O Si Si O Si O O O O O O O Si O O Si O Si O Si O Si O O O Si O O O Si O O Si Si O O O O O O Hf O O Hf O Hf O Hf O O Hf O O O O O O Hf O O Hf Hf O O Hf O Hf O O O O O O Hf Hf Hf O Hf O Hf Hf O Hf O O O O Hf O O O Hf Hf O O Hf O O O Hf O O Hf O O O Hf O O O Mo O Mo O O Y O O O O O Mo O Mo Y Y O O O O O O O O Y O", "tags": "11101001111001111000000001101101110011010000100011111010011010010000101122212222121121212211212111112211211111222112112211221221122212111222122111111111111111111111111111", "positions_angstrom": [[1.55, 7.2, 14.229], [9.058, 0.833, 13.84], [5.927, 6.119, 9.082], [5.727, 4.44, 7.318], [0.369, 8.792, 10.972], [9.86, 3.636, 5.919], [4.069, 10.345, 7.657], [3.589, 9.582, 12.104], [3.547, 0.55, 11.502], [6.901, 3.884, 9.703], [10.625, 8.395, 12.5], [3.89, 1.062, 5.315], [5.192, 7.603, 6.103], [6.131, 0.97, 10.75], [9.314, 7.327, 14.561], [3.128, 5.986, 9.27], [1.528, 6.269, 9.326], [2.062, 2.992, 5.668], [9.553, 6.292, 6.077], [6.739, 4.906, 8.476], [4.602, 10.347, 6.112], [10.162, 10.208, 6.545], [0.714, 2.523, 7.855], [4.682, 3.587, 5.231], [3.867, 2.398, 7.573], [7.418, 7.713, 10.298], [3.283, 0.856, 9.884], [0.279, 1.008, 5.747], [8.887, 2.312, 9.007], [8.411, 8.566, 9.356], [3.622, 2.554, 5.954], [1.226, 7.654, 10.162], [2.586, 0.056, 18.993], [6.073, 8.301, 11.007], [6.201, 0.14, 6.28], [4.479, 6.776, 8.946], [10.563, 7.194, 13.572], [0.457, 1.803, 10.329], [4.22, 1.172, 8.599], [4.936, 1.378, 11.769], [7.399, 4.626, 5.343], [4.439, 8.884, 5.405], [8.222, 4.952, 7.79], [5.248, 6.187, 5.308], [5.706, 1.35, 9.213], [1.017, 6.368, 7.784], [5.783, 4.693, 5.726], [9.318, 7.638, 8.412], [0.882, 5.071, 10.189], [1.055, 4.956, 11.811], [1.269, 10.098, 11.02], [0.888, 1.042, 11.668], [8.092, 10.126, 13.552], [8.778, 4.847, 6.243], [6.293, 9.882, 10.858], [7.301, 9.563, 6.782], [8.658, 9.953, 6.004], [10.367, 5.904, 12.516], [0.722, 3.553, 12.531], [10.303, 7.266, 7.168], [7.481, 1.737, 11.11], [10.142, 0.188, 8.099], [4.367, 7.405, 7.473], [8.116, 2.978, 10.271], [7.586, 9.566, 8.385], [0.325, 8.695, 6.514], [10.347, 1.604, 8.866], [0.586, 2.57, 6.239], [8.984, 3.842, 11.307], [6.732, 8.081, 6.38], [9.464, 9.267, 10.346], [4.667, 7.831, 10.221], [9.517, 9.379, 22.68], [6.017, 6.656, 22.879], [2.518, 8.13, 24.264], [4.308, 10.285, 20.898], [4.259, 1.734, 24.688], [0.764, 0.294, 23.158], [6.01, 4.126, 22.682], [0.764, 5.542, 23.165], [2.881, 8.631, 16.39], [6.019, 8.129, 24.269], [2.338, 5.022, 18.814], [11.003, 3.121, 20.336], [7.765, 0.292, 23.166], [8.155, 3.399, 19.268], [7.763, 1.732, 24.694], [4.239, 5.029, 21.068], [0.767, 9.425, 24.632], [2.515, 6.655, 22.877], [4.228, 0.452, 17.037], [6.806, 3.308, 17.78], [2.514, 1.406, 22.872], [8.026, 8.166, 20.351], [9.511, 2.878, 24.269], [2.415, 9.281, 20.497], [2.786, 7.544, 19.813], [5.854, 4.967, 18.773], [3.092, 4.037, 17.249], [1.16, 2.259, 15.118], [2.512, 2.878, 24.266], [7.77, 9.425, 24.642], [9.565, 0.735, 15.4], [5.761, 2.511, 19.773], [4.267, 6.986, 24.688], [2.67, 4.642, 15.461], [10.938, 8.498, 19.712], [6.054, 4.248, 20.594], [9.374, 9.448, 20.645], [4.493, 1.078, 19.05], [0.764, 1.731, 24.69], [4.265, 5.543, 23.163], [9.516, 6.656, 22.878], [2.402, 4.195, 20.623], [1.208, 1.519, 19.349], [9.514, 1.409, 22.876], [9.446, 4.508, 20.263], [3.018, 2.455, 19.899], [4.269, 9.428, 24.64], [0.768, 6.983, 24.693], [1.632, 2.613, 17.57], [6.265, 9.233, 20.382], [6.022, 9.376, 22.683], [6.015, 1.405, 22.88], [7.756, 5.278, 21.096], [9.518, 8.129, 24.266], [7.764, 5.541, 23.167], [0.806, 5.602, 20.94], [2.547, 5.386, 12.273], [4.264, 0.292, 23.162], [7.755, 4.174, 24.643], [2.521, 9.377, 22.679], [7.826, 0.148, 21.05], [6.011, 2.88, 24.268], [5.692, 7.778, 19.125], [3.992, 6.164, 17.05], [1.114, 6.719, 19.006], [9.506, 4.128, 22.685], [7.769, 6.982, 24.694], [2.512, 4.127, 22.683], [5.91, 6.607, 17.626], [0.757, 4.174, 24.639], [4.26, 4.177, 24.64], [6.785, 1.786, 16.331], [10.535, 1.935, 16.466], [1.152, 6.653, 16.919], [5.244, 1.037, 15.732], [5.687, 10.053, 14.909], [9.893, 4.638, 14.685], [9.13, 5.924, 16.427], [7.244, 7.469, 16.376], [10.355, 0.864, 17.998], [6.097, -0.025, 18.918], [4.09, 7.072, 14.579], [0.762, 0.21, 20.991], [2.766, 7.05, 15.857], [5.883, 7.784, 12.515], [9.02, 4.099, 13.244], [3.541, 7.488, 12.582], [7.165, 8.386, 14.37], [2.372, 1.484, 12.231], [7.631, 5.046, 13.37], [4.293, 2.065, 14.63], [10.332, 0.865, 12.83], [9.47, 3.259, 16.752], [7.232, 4.92, 16.756], [9.774, 5.742, 18.7], [4.704, 2.912, 17.431], [2.581, 3.313, 13.803], [8.474, 2.392, 13.703]]}, "run_times": ["melt and quench of 2 cells with the learned potential PET-MAD, 64 runs (170 atoms): 2,051 to 5,493 s each on 4 vCPUs (AMD EPYC, Intel Xeon).", "r²SCAN relaxation, 128 runs (170 atoms): 131 to 1,350 s each on 16 vCPUs (AMD EPYC, Intel Xeon).", "HSE06 single point, 4 runs (170 atoms): 487 to 845 s each on 16 vCPUs (AMD EPYC, Intel Xeon)."]}